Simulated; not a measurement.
{"material": "monolayer phosphorene on Zn(0001)", "family": "contacts to monolayer semiconductors", "design": {"channel": "phosphorene", "contact": "Zn", "face": null}, "system": "monolayer phosphorene on Zn(0001)", "channel": "phosphorene", "contact": "Zn", "contact_structure": "hcp", "contact_face": "(0001)", "method": "One unstrained sheet on a slab of the contact, relaxed in r²SCAN+rVV10 by our DFT code, with 0.1 eV of Gaussian smearing, from a structure that the learned potential PET-MAD had chosen and relaxed. The free sheet's HSE06 band edges, with spin–orbit shifts from r²SCAN in VASP, are placed by the electrostatic potential at the sheet's innermost atoms. The values are the cells' weighted mean.", "check_against_measurements": {"summary": "Against published spectra of 18 monolayers on clean conductors (such as those of Bruix et al.), hole barriers were 0.20 eV off (root mean square, and 0.64 at worst), and the change from one channel to another 0.13 eV off, while three monolayer transistors' electron barriers (Xing et al. and Liu et al.) were 0.16 to 0.63 eV under the calculated ones. The change from one contact to another is much less sure: in those spectra it was 0.23 eV off, no better than predicting no change (0.20), and in devices, mostly of thicker flakes that were calculated as one sheet, it was 0.34 eV off against 0.42, a gain that rests on one laboratory's series, with only 5 of 14 large calculated changes measured at half their size or more. One more measured contact gave no result, as its relaxation didn't settle. A later comparison, with one spectrum each of MoSSe, WSSe, PtTe₂, phosphorene, arsenene and PbI₂ (such as that of Sakano et al.), was worse: their hole barriers were 0.38 eV off (0.73 for phosphorene), and a change of channel 0.41 eV, against 0.73 for predicting none. Beyond those, only the dichalcogenides of Mo and W, PtSe₂, InSe and GaSe were compared. The other properties, the metallic compounds and most of the other contacts weren't.", "properties": {"electron barrier": {"bar": "missed, with an error of 0.23 eV in a change of contact in spectra, against 0.20 for predicting no change, though it met the bar in devices and, over all the spectra, for a change of channel", "least_change_taken_as_resolved": "0.45 eV"}, "hole barrier": {"bar": "missed, with an error of 0.23 eV in a change of contact in spectra, against 0.20 for predicting no change, though it met the bar in devices and, over all the spectra, for a change of channel", "least_change_taken_as_resolved": "0.45 eV"}}, "failed": {"a barrier's change between two contacts, against spectra": "an error in a change of 0.23 eV, against a bar of 0.40 and 0.20 for predicting no change, though it beat that against devices"}}, "limits": "This is an ideal, clean and static contact to an undoped sheet, unlike a metal that is evaporated straight onto one. The free sheet's edges are moved rigidly, which leaves out the contact's screening of the gap and the mixing of their states. Barriers read from transistors can be far lower. Only pure Fe, Co and Ni have spin, and no charge density wave is looked for, though a contact's free top layer can relax into one. The sheet can shift one thin slab's work function by up to about 0.3 eV.", "definitions": "The electron barrier is the sheet's conduction edge less the Fermi level, and the hole barrier the Fermi level less its valence edge. The spacing is between the two facing planes of atoms. The work of separation parts the two without letting either relax.", "free_sheet": {"structure": "black phosphorus", "lattice_A": [3.287, 4.587], "ionisation_energy_eV": 5.432, "electron_affinity_eV": 3.915}, "values": {"electron_barrier_eV": 0.324, "hole_barrier_eV": 1.193, "work_function_of_slab_underside_eV": 4.332, "vacuum_level_change_on_adding_sheet_eV": 0.037, "rigid_work_of_separation_J_per_m2": 0.539, "spacing_between_outer_planes_A": 2.959}, "cells": [{"contact_thickness": "4 planes", "contact_strains": [0.014, 0.0068], "area_A2": 60.3, "weight": 0.5, "values": {"electron_barrier_eV": 0.32, "hole_barrier_eV": 1.197, "work_function_of_slab_underside_eV": 4.334, "vacuum_level_change_on_adding_sheet_eV": 0.034, "rigid_work_of_separation_J_per_m2": 0.541, "spacing_between_outer_planes_A": 2.953}, "largest_force_eV_per_A": 0.033, "structure_from_learned_potential": {"cell_A": [[0.0, 4.587, 0.0], [-13.147, 0.0, 0.0], [0.0, 0.0, 26.34]], "symbols": ["P", "P", "P", "P", "P", "P", "P", "P", "P", "P", "P", "P", "P", "P", "P", "P", "Zn", "Zn", "Zn", "Zn", "Zn", "Zn", "Zn", "Zn", "Zn", "Zn", "Zn", "Zn", "Zn", "Zn", "Zn", "Zn", "Zn", "Zn", "Zn", "Zn", "Zn", "Zn", "Zn", "Zn", "Zn", "Zn", "Zn", "Zn", "Zn", "Zn", "Zn", "Zn", "Zn", "Zn", "Zn", "Zn", "Zn", "Zn", "Zn", "Zn"], "positions_A": [[-18.358, 2.675, 19.25], [-16.717, 4.14, 19.257], [-16.705, 4.949, 17.143], [-18.357, 6.438, 17.131], [-15.077, 2.676, 19.284], [-13.434, 4.136, 19.315], [-13.413, 4.954, 17.211], [-15.053, 6.434, 17.172], [-11.784, 2.679, 19.34], [-10.134, 4.136, 19.308], [-10.16, 4.955, 17.203], [-11.788, 6.445, 17.236], [-8.493, 2.674, 19.278], [-6.853, 4.14, 19.254], [-6.864, 4.949, 17.139], [-8.517, 6.436, 17.162], [-1.348, 2.308, 14.479], [-0.013, -0.007, 14.488], [-3.95, 2.303, 14.141], [-2.638, -0.003, 14.191], [-6.565, 2.304, 14.128], [-5.259, 0.002, 14.105], [-9.168, 2.305, 14.424], [-7.877, -0.002, 14.172], [-11.827, 2.314, 14.542], [-10.493, -0.009, 14.482], [-1.315, 0.764, 11.785], [0.0, 3.058, 11.785], [-3.944, 0.764, 11.785], [-2.629, 3.058, 11.785], [-6.573, 0.764, 11.785], [-5.259, 3.058, 11.785], [-9.203, 0.764, 11.785], [-7.888, 3.058, 11.785], [-11.832, 0.764, 11.785], [-10.517, 3.058, 11.785], [-1.315, 2.293, 9.405], [0.0, 0.0, 9.405], [-3.944, 2.293, 9.405], [-2.629, 0.0, 9.405], [-6.573, 2.293, 9.405], [-5.259, 0.0, 9.405], [-9.203, 2.293, 9.405], [-7.888, 0.0, 9.405], [-11.832, 2.293, 9.405], [-10.517, 0.0, 9.405], [-1.315, 0.764, 7.0], [0.0, 3.058, 7.0], [-3.944, 0.764, 7.0], [-2.629, 3.058, 7.0], [-6.573, 0.764, 7.0], [-5.259, 3.058, 7.0], [-9.203, 0.764, 7.0], [-7.888, 3.058, 7.0], [-11.832, 0.764, 7.0], [-10.517, 3.058, 7.0]]}, "structure_after_dft": {"cell_A": [[0.0, 4.587, 0.0], [-13.147, 0.0, 0.0], [0.0, 0.0, 26.34]], "symbols": ["P", "P", "P", "P", "P", "P", "P", "P", "P", "P", "P", "P", "P", "P", "P", "P", "Zn", "Zn", "Zn", "Zn", "Zn", "Zn", "Zn", "Zn", "Zn", "Zn", "Zn", "Zn", "Zn", "Zn", "Zn", "Zn", "Zn", "Zn", "Zn", "Zn", "Zn", "Zn", "Zn", "Zn", "Zn", "Zn", "Zn", "Zn", "Zn", "Zn", "Zn", "Zn", "Zn", "Zn", "Zn", "Zn", "Zn", "Zn", "Zn", "Zn"], "positions_A": [[-18.355, 2.674, 19.289], [-16.706, 4.144, 19.295], [-16.697, 4.951, 17.176], [-18.354, 6.447, 17.174], [-15.062, 2.674, 19.3], [-13.423, 4.146, 19.312], [-13.414, 4.954, 17.184], [-15.05, 6.454, 17.175], [-11.784, 2.677, 19.316], [-10.144, 4.145, 19.312], [-10.157, 4.95, 17.185], [-11.785, 6.456, 17.187], [-8.504, 2.674, 19.295], [-6.858, 4.144, 19.293], [-6.864, 4.949, 17.176], [-8.517, 6.448, 17.174], [-1.335, 2.293, 14.272], [-0.014, -0.018, 14.359], [-3.957, 2.289, 14.117], [-2.648, -0.013, 14.169], [-6.562, 2.289, 14.103], [-5.259, -0.011, 14.092], [-9.173, 2.296, 14.276], [-7.87, -0.011, 14.143], [-11.826, 2.298, 14.4], [-10.498, -0.014, 14.324], [-1.315, 0.764, 11.797], [0.0, 3.058, 11.797], [-3.944, 0.764, 11.797], [-2.629, 3.058, 11.797], [-6.573, 0.764, 11.797], [-5.259, 3.058, 11.797], [-9.203, 0.764, 11.797], [-7.888, 3.058, 11.797], [-11.832, 0.764, 11.797], [-10.517, 3.058, 11.797], [-1.315, 2.293, 9.432], [0.0, 0.0, 9.432], [-3.944, 2.293, 9.432], [-2.629, 0.0, 9.432], [-6.573, 2.293, 9.432], [-5.259, 0.0, 9.432], [-9.203, 2.293, 9.432], [-7.888, 0.0, 9.432], [-11.832, 2.293, 9.432], [-10.517, 0.0, 9.432], [-1.315, 0.764, 7.04], [0.0, 3.058, 7.04], [-3.944, 0.764, 7.04], [-2.629, 3.058, 7.04], [-6.573, 0.764, 7.04], [-5.259, 3.058, 7.04], [-9.203, 0.764, 7.04], [-7.888, 3.058, 7.04], [-11.832, 0.764, 7.04], [-10.517, 3.058, 7.04]]}}, {"contact_thickness": "5 planes", "contact_strains": [0.014, 0.0068], "area_A2": 60.3, "weight": 0.5, "values": {"electron_barrier_eV": 0.328, "hole_barrier_eV": 1.189, "work_function_of_slab_underside_eV": 4.329, "vacuum_level_change_on_adding_sheet_eV": 0.04, "rigid_work_of_separation_J_per_m2": 0.537, "spacing_between_outer_planes_A": 2.965}, "largest_force_eV_per_A": 0.034, "structure_from_learned_potential": {"cell_A": [[0.0, 4.587, 0.0], [-13.147, 0.0, 0.0], [0.0, 0.0, 28.68]], "symbols": ["P", "P", "P", "P", "P", "P", "P", "P", "P", "P", "P", "P", "P", "P", "P", "P", "Zn", "Zn", "Zn", "Zn", "Zn", "Zn", "Zn", "Zn", "Zn", "Zn", "Zn", "Zn", "Zn", "Zn", "Zn", "Zn", "Zn", "Zn", "Zn", "Zn", "Zn", "Zn", "Zn", "Zn", "Zn", "Zn", "Zn", "Zn", "Zn", "Zn", "Zn", "Zn", "Zn", "Zn", "Zn", "Zn", "Zn", "Zn", "Zn", "Zn", "Zn", "Zn", "Zn", "Zn", "Zn", "Zn", "Zn", "Zn", "Zn", "Zn"], "positions_A": [[-9.883, 4.964, 21.617], [-8.242, 6.427, 21.587], [-8.26, 7.236, 19.472], [-9.911, 8.725, 19.505], [-6.602, 4.961, 21.578], [-4.963, 6.426, 21.582], [-4.95, 7.237, 19.467], [-6.606, 8.724, 19.459], [-3.322, 4.963, 21.609], [-1.682, 6.427, 21.646], [-1.653, 7.25, 19.541], [-3.298, 8.727, 19.495], [-0.03, 4.972, 21.68], [1.621, 6.427, 21.655], [1.594, 7.248, 19.55], [-0.028, 8.742, 19.576], [-1.332, 2.283, 16.831], [0.002, 0.018, 16.883], [-3.95, 2.288, 16.51], [-2.659, 0.009, 16.773], [-6.571, 2.291, 16.443], [-5.264, 0.007, 16.458], [-9.191, 2.286, 16.539], [-7.88, 0.005, 16.467], [-11.814, 2.283, 16.831], [-10.479, 0.01, 16.817], [-1.315, 0.764, 14.113], [0.0, 3.058, 14.113], [-3.944, 0.764, 14.113], [-2.629, 3.058, 14.113], [-6.573, 0.764, 14.113], [-5.259, 3.058, 14.113], [-9.203, 0.764, 14.113], [-7.888, 3.058, 14.113], [-11.832, 0.764, 14.113], [-10.517, 3.058, 14.113], [-1.315, 2.293, 11.738], [0.0, 0.0, 11.738], [-3.944, 2.293, 11.738], [-2.629, 0.0, 11.738], [-6.573, 2.293, 11.738], [-5.259, 0.0, 11.738], [-9.203, 2.293, 11.738], [-7.888, 0.0, 11.738], [-11.832, 2.293, 11.738], [-10.517, 0.0, 11.738], [-1.315, 0.764, 9.396], [0.0, 3.058, 9.396], [-3.944, 0.764, 9.396], [-2.629, 3.058, 9.396], [-6.573, 0.764, 9.396], [-5.259, 3.058, 9.396], [-9.203, 0.764, 9.396], [-7.888, 3.058, 9.396], [-11.832, 0.764, 9.396], [-10.517, 3.058, 9.396], [-1.315, 2.293, 7.0], [0.0, 0.0, 7.0], [-3.944, 2.293, 7.0], [-2.629, 0.0, 7.0], [-6.573, 2.293, 7.0], [-5.259, 0.0, 7.0], [-9.203, 2.293, 7.0], [-7.888, 0.0, 7.0], [-11.832, 2.293, 7.0], [-10.517, 0.0, 7.0]]}, "structure_after_dft": {"cell_A": [[0.0, 4.587, 0.0], [-13.147, 0.0, 0.0], [0.0, 0.0, 28.68]], "symbols": ["P", "P", "P", "P", "P", "P", "P", "P", "P", "P", "P", "P", "P", "P", "P", "P", "Zn", "Zn", "Zn", "Zn", "Zn", "Zn", "Zn", "Zn", "Zn", "Zn", "Zn", "Zn", "Zn", "Zn", "Zn", "Zn", "Zn", "Zn", "Zn", "Zn", "Zn", "Zn", "Zn", "Zn", "Zn", "Zn", "Zn", "Zn", "Zn", "Zn", "Zn", "Zn", "Zn", "Zn", "Zn", "Zn", "Zn", "Zn", "Zn", "Zn", "Zn", "Zn", "Zn", "Zn", "Zn", "Zn", "Zn", "Zn", "Zn", "Zn"], "positions_A": [[-9.896, 4.975, 21.575], [-8.251, 6.444, 21.565], [-8.26, 7.255, 19.448], [-9.909, 8.751, 19.454], [-6.603, 4.974, 21.561], [-4.954, 6.444, 21.564], [-4.946, 7.255, 19.448], [-6.604, 8.747, 19.446], [-3.308, 4.975, 21.572], [-1.668, 6.445, 21.582], [-1.658, 7.255, 19.457], [-3.297, 8.752, 19.451], [-0.029, 4.978, 21.589], [1.61, 6.445, 21.586], [1.601, 7.254, 19.46], [-0.027, 8.755, 19.459], [-1.331, 2.278, 16.602], [0.002, 0.008, 16.65], [-3.962, 2.283, 16.428], [-2.65, 0.001, 16.508], [-6.57, 2.285, 16.352], [-5.267, -0.002, 16.369], [-9.177, 2.282, 16.451], [-7.875, -0.002, 16.372], [-11.813, 2.279, 16.611], [-10.49, 0.003, 16.541], [-1.315, 0.764, 14.079], [0.0, 3.058, 14.079], [-3.944, 0.764, 14.079], [-2.629, 3.058, 14.079], [-6.573, 0.764, 14.079], [-5.259, 3.058, 14.079], [-9.203, 0.764, 14.079], [-7.888, 3.058, 14.079], [-11.832, 0.764, 14.079], [-10.517, 3.058, 14.079], [-1.315, 2.293, 11.784], [0.0, 0.0, 11.784], [-3.944, 2.293, 11.784], [-2.629, 0.0, 11.784], [-6.573, 2.293, 11.784], [-5.259, 0.0, 11.784], [-9.203, 2.293, 11.784], [-7.888, 0.0, 11.784], [-11.832, 2.293, 11.784], [-10.517, 0.0, 11.784], [-1.315, 0.764, 9.498], [0.0, 3.058, 9.498], [-3.944, 0.764, 9.498], [-2.629, 3.058, 9.498], [-6.573, 0.764, 9.498], [-5.259, 3.058, 9.498], [-9.203, 0.764, 9.498], [-7.888, 3.058, 9.498], [-11.832, 0.764, 9.498], [-10.517, 3.058, 9.498], [-1.315, 2.293, 7.141], [0.0, 0.0, 7.141], [-3.944, 2.293, 7.141], [-2.629, 0.0, 7.141], [-6.573, 2.293, 7.141], [-5.259, 0.0, 7.141], [-9.203, 2.293, 7.141], [-7.888, 0.0, 7.141], [-11.832, 2.293, 7.141], [-10.517, 0.0, 7.141]]}}], "notes_on_the_results": {"notes": ["in the slab's own method the sheet's conduction edge lies at +0.06 eV from the Fermi level, so with 0.1 eV of smearing electrons enter that band and hold the Fermi level there; the electron barrier uses HSE06's edge with its spin–orbit shift, which lies at +0.26 eV from that one"]}, "run_times": ["starting structure from the learned potential PET-MAD, 2 runs (56 to 66 atoms): 30 to 52 s each on 16 vCPUs (AMD EPYC).", "r²SCAN+rVV10 relaxation in our DFT code, 2 runs (56 to 66 atoms): 293 to 573 s each on 16 vCPUs (AMD EPYC, Intel Xeon).", "r²SCAN+rVV10 single point in our DFT code, 2 runs (56 to 66 atoms): 74 to 248 s each on 16 vCPUs (AMD EPYC, Intel Xeon).", "r²SCAN+rVV10 single points on the whole and its two parts in our DFT code, 2 runs (56 to 66 atoms): 177 to 262 s each on 16 vCPUs (AMD EPYC, Intel Xeon)."]}